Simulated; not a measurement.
{"formula": "(C4H6O6)(C4H4N2)", "space_group": "P1", "property": "effective masses", "method": {"name": "r²SCAN+rVV10 without spin–orbit coupling or phonons, as the bare bands' conductivity masses, averaged over each edge's carriers at 300 K", "program": "The DFT code and BoltzTraP2 26.3.1"}, "notes": ["A carrier's mass is the harmonic mean over directions.", "The distance to the next band is the least at one k-point, among the states within 0.1 eV of the edge.", "A density-of-states mass gives the effective density of states at 300 K, and can lie under the conductivity mass where a band isn't parabolic.", "Values are capped at 50 mₑ. A heavier mass is only rough, and the interpolation's noise can make it far too light.", "Coordinates of k are in the reciprocal axes of the conventional cell.", "The remaining notes are on the crystal's structure and ground state.", "In a crystal of molecules, the gap in r²SCAN+rVV10 was typically 35 to 45% narrower than by G₀W₀ in our tests."], "caution": "Some of these results are doubtful; see the notes after them.", "values": {"electron_mass_mₑ": 6.4, "electron_masses_by_direction_mₑ": {"at 8° from a": 4.1, "along b": 4.6, "normal to the ab plane": "over 50"}, "electron_density_of_states_mass_mₑ": 6.2, "effective_density_of_conduction_states_at_300_K_per_cm3": 3.9e+20, "conduction_bottom_at": "zone-boundary point k = (0.5, 0, 0)", "distance_to_the_next_conduction_band_eV": 1.28, "hole_mass_mₑ": 24, "hole_masses_by_direction_mₑ": {"at 2° from a": 10, "at 17° from the normal to the ac plane": "over 50", "at 16° from [01−1]": "over 50"}, "hole_density_of_states_mass_mₑ": 20, "effective_density_of_valence_states_at_300_K_per_cm3": 2.2e+21, "valence_top_at": "zone-boundary point k = (0, 0.5, −0.5)", "distance_to_the_next_valence_band_eV": 0.36}, "structure": {"cell": {"a": 4.815, "b": 5.304, "c": 9.377, "alpha": 93.84, "beta": 104.36, "gamma": 96.78}, "sites": [["C", "1a", 0, 0, 0], ["C", "1a", 0.0658, 0.7427, 0.1892], ["C", "1a", 0.3297, 0.3497, 0.5664], ["C", "1a", 0.4354, 0.6485, 0.7988], ["C", "1a", 0.4906, 0.2261, 0.4665], ["C", "1a", 0.5702, 0.494, 0.6984], ["C", "1a", 0.8269, 0.1337, 0.0669], ["C", "1a", 0.8956, 0.8785, 0.2562], ["H", "1a", 0.0446, 0.0458, 0.8962], ["H", "1a", 0.0159, 0.5557, 0.5476], ["H", "1a", 0.1641, 0.5864, 0.2403], ["H", "1a", 0.2081, 0.1956, 0.608], ["H", "1a", 0.2557, 0.6309, 0.9607], ["H", "1a", 0.5841, 0.2155, 0.2794], ["H", "1a", 0.6829, 0.3508, 0.7586], ["H", "1a", 0.6885, 0.8076, 0.6148], ["H", "1a", 0.722, 0.287, 0.0159], ["H", "1a", 0.8534, 0.8335, 0.3604], ["O", "1a", 0.1511, 0.5135, 0.4898], ["O", "1a", 0.3399, 0.5129, 0.8945], ["O", "1a", 0.4203, 0.874, 0.7894], ["O", "1a", 0.4546, 0.3054, 0.3347], ["O", "1a", 0.6512, 0.0698, 0.511], ["O", "1a", 0.773, 0.6557, 0.6492], ["N", "1a", 0.1139, 0.8029, 0.0603], ["N", "1a", 0.7748, 0.0717, 0.1939]], "relaxed_in": "r²SCAN+rVV10", "starting_structure": "a measured one from the Crystallography Open Database"}, "ground_state": {"method": "r²SCAN+rVV10", "program": "dft", "energy_above_hull_meV_per_atom": 233, "magnetic_order": "none"}, "notes_on_the_results": {"notes": ["Electrons, whose edge lies at the zone-boundary point k = (0.5, 0, 0): 4.10 mₑ at 8° from a, 4.62 along b and 140 normal to the ab plane, with a harmonic mean of 6.42. Their density-of-states mass, with all bands and valleys, is 6.19 mₑ. At the edge's own wavevector, the next band lies 1.75 eV higher. Among the states within 0.1 eV of the edge, that vertical distance falls to about 1.28 eV.", "Holes, whose edge lies at the zone-boundary point k = (0, 0.5, −0.5): 10.0 mₑ at 2° from a, 70 at 17° from the normal to the ac plane and 120 at 16° from [01−1], with a harmonic mean of 24.5. Their density-of-states mass, with all bands and valleys, is 20.0 mₑ. At the edge's own wavevector, the next band lies 0.49 eV lower. Among the states within 0.1 eV of the edge, that vertical distance falls to about 0.36 eV.", "HSE06 puts the valence top at zone-boundary point k = (0, 0, 0.5), so the holes' masses may differ from these.", "The remaining notes are on the crystal's structure and ground state.", "Its volume ends 8% smaller than in the measured structure from which it began. The calculation leaves out thermal and zero-point expansion.", "Another structure of this formula, a measured one (COD 2015322) in space group P2_1/c, made of separate C₄H₅O₃N molecules, lies 16 meV per atom below the crystal."], "on_the_method": {"known_error": "We have no test on crystals of molecules or on bands as narrow as its electrons' and holes', whose masses depend strongly on the functional, and whose real carriers often hop as small polarons."}}, "run_times": {"this_property": ["r²SCAN+rVV10 single point with band energies, 5 runs (26 atoms, 50 k-points): from 3 s (bands at 1 k-point) to 31 s (bands at 320 k-points) on 16 vCPUs, summing to 87 s.", "BoltzTraP2, band interpolation and Boltzmann transport (26 atoms, 3 bands, 243 irreducible k-points): 4 s on 4 vCPUs (Intel Xeon).", "Together these used 23 vCPU-minutes."]}}